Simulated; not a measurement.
{"material": "amorphous Nb₇₈Ta₁₅Ti₇ oxide", "nominal_atomic_percent": {"Nb": 22.51, "O": 71.14, "Ta": 4.33, "Ti": 2.02}, "how_its_cells_were_made": "The learned potential PET-MAD-S 1.6 cooled 6 melts of about 98 atoms (starting temperature 3200 to 3800 K) at 70 to 84 K/ps, with its pressure corrected to DFT's, to 45% of their starting temperature, and then to 300 K in a few ps. VASP, in r²SCAN+rVV10 without spin, then relaxed each glass's atoms and volume at 0 K. Springs kept the hot anions from pairing. So fast a quench leaves more disorder than a real glass has, and the composition may really crystallise or unmix.", "cell": "Number 2 of 6. One cell's values scatter about the glass's.", "atoms_in_the_cell": {"Nb": 22, "O": 69, "Ta": 4, "Ti": 2}, "structure": {"method": "A learned potential's quench, last relaxed in r²SCAN+rVV10 by our DFT code.", "cubic_cell_side_angstrom": 11.404, "positions_angstrom": {"Nb": [[8.8, 10.73, 6.14], [9.07, 11.27, 1.01], [10.19, 7.63, 7.6], [7.22, 9.73, 3.18], [2.34, 10.02, 4.07], [4.0, 0.42, 8.23], [2.96, 2.05, 4.94], [10.97, 0.61, 3.64], [3.71, 0.88, 0.12], [0.72, 10.57, 0.87], [7.75, 6.52, 1.54], [2.98, 5.81, 5.81], [7.71, 2.86, 5.55], [6.95, 7.31, 9.26], [11.01, 3.86, 8.8], [10.8, 5.1, 5.82], [8.78, 1.0, 8.95], [5.83, 9.88, 11.14], [8.66, 3.34, 11.36], [2.76, 7.54, 11.3], [9.42, 3.94, 3.18], [0.67, 0.75, 8.89]], "O": [[5.95, 6.48, 2.09], [8.75, 11.3, 10.41], [9.02, 4.24, 5.51], [10.14, 2.33, 9.77], [7.25, 10.26, 1.04], [1.08, 2.55, 8.7], [3.46, 5.88, 10.51], [7.9, 11.25, 7.78], [11.29, 3.6, 6.83], [7.35, 6.85, 11.02], [6.52, 5.01, 8.89], [8.2, 7.23, 7.96], [5.64, 8.79, 3.23], [4.15, 6.08, 4.37], [9.7, 6.47, 0.86], [4.73, 3.42, 9.38], [4.48, 2.3, 3.9], [3.16, 7.54, 6.63], [1.96, 9.83, 5.8], [3.33, 6.98, 1.59], [7.64, 3.08, 3.71], [6.81, 9.18, 9.69], [1.28, 1.27, 4.26], [6.16, 3.44, 6.49], [4.13, 10.07, 7.72], [4.6, 10.97, 1.25], [0.61, 8.23, 7.64], [7.49, 2.36, 9.97], [4.57, 2.08, 1.18], [10.84, 0.71, 1.67], [7.49, 4.45, 0.67], [2.67, 3.79, 5.31], [7.73, 9.65, 5.03], [0.8, 10.33, 2.92], [3.09, 8.47, 3.62], [2.04, 9.35, 0.5], [0.4, 0.07, 10.56], [10.42, 11.05, 5.16], [10.42, 9.84, 0.62], [2.92, 1.12, 9.7], [8.05, 1.03, 5.52], [6.43, 0.14, 3.24], [0.63, 4.91, 9.89], [9.56, 4.7, 10.18], [9.01, 10.81, 2.87], [5.61, 1.34, 8.09], [1.78, 10.89, 8.11], [10.08, 6.91, 5.85], [8.44, 1.62, 0.93], [4.94, 11.25, 10.17], [3.61, 11.4, 3.84], [2.67, 8.33, 9.43], [9.58, 9.35, 7.19], [8.42, 5.52, 3.01], [10.25, 7.59, 9.64], [3.33, 1.28, 6.6], [1.01, 6.93, 0.07], [8.04, 8.19, 2.34], [10.98, 4.67, 3.92], [10.42, 0.52, 7.94], [3.5, 5.06, 7.51], [2.12, 0.67, 1.0], [8.26, 2.62, 7.65], [1.18, 5.96, 5.6], [9.96, 3.65, 1.42], [4.71, 8.51, 11.38], [10.05, 2.13, 3.91], [10.47, 5.58, 7.85], [5.18, 7.06, 8.7]], "Ta": [[4.46, 5.28, 9.08], [2.39, 8.93, 7.68], [6.45, 3.1, 8.41], [10.75, 6.26, 10.78]], "Ti": [[4.92, 0.86, 2.74], [4.5, 7.23, 2.95]]}}, "density": {"method": "The volume that VASP's r²SCAN+rVV10 gave after the learned potential's quench.", "known_error": "It was 4% from the measured density (root mean square) in 45 oxide glasses and dense films.", "g_per_cm3": 4.44}, "thermal_conductivity": {"method": "Calculated by the harmonic theory of Allen and Feldman, in r²SCAN+rVV10 without spin, by our plane-wave PAW DFT code. That relaxed the cell's atoms again at its volume, to 0.003 eV/Å, and found its force constants by perturbation theory, at 500 eV and Γ. They were interpolated to 4×4×4 wavevectors, with the long-ranged forces of the Born charges. A mode's diffusivity sums its couplings to the others by the heat flux, and we gave that sum's delta function a Gaussian's standard deviation of 1.1 meV, which is four spacings of the lower half of the modes. The modes have Bose–Einstein statistics, and the structure is frozen at every temperature. Anharmonicity, the long free paths of sound waves, any electrons' heat and a film's interfaces are left out.", "known_error": "It usually reads low, and it failed its check on films. For about 55 bulk oxide glasses at room temperature, it gave a median 0.8 of the measured value, and 0.65 to 1.1 for eight in ten. About a quarter of those were measured as diffusivities, which we multiplied by our own heat capacities. For 19 oxide and nitride films the median was 0.8 too, but that range was 0.5 to 1.6, and it predicted the changes between one laboratory's films no better than assuming none. In–Zn and In–Ga–Zn oxides read 0.45 to 0.75, and no oxide of Hf or Zr could be checked. Other temperatures are nearly unchecked, and the cold values can be much lower still, as Si₃N₄'s was at 100 K.", "cautions": ["Some of these results are doubtful; see the notes after them."], "at_300_k_w_per_m_k": 0.706, "along_x_y_and_z_at_300_k_w_per_m_k": [0.652, 0.696, 0.77], "by_temperature_w_per_m_k": {"100 K": 0.385, "150 K": 0.513, "200 K": 0.6, "250 K": 0.662, "300 K": 0.706, "400 K": 0.764, "500 K": 0.797, "600 K": 0.817}, "notes_on_the_results": {"cautions": ["In this cell, some interpolated modes away from Γ are imaginary, and are left out."]}}, "dielectric_response": {"method": "Perturbation theory in r²SCAN+rVV10 by our DFT code, on a shifted 2×2×2 mesh, with the ions' part from the harmonic modes at Γ. One soft mode can dominate that part in a cell.", "known_error": "These weren't themselves checked against measurements. In 356 oxide cells both constants were a median 2% above those of a method in VASP, whose static constant erred by about 25% against measured oxides. That one was 1.6 to 1.8 times too high for five of nine films with much La or Zr, and only 0.4 to 0.6 of the four highest measured constants, those of Nb₂O₅, SrTa₂O₆, LaLuO₃ and a bismuth borate.", "electronic_dielectric_constant": 4.3, "static_dielectric_constant": 25.4, "mean_born_charges_e": {"Nb": 6.26, "O": -2.52, "Ta": 6.25, "Ti": 5.57}}, "run_times": ["r²SCAN+rVV10 relaxation, perturbation theory with a field and Allen–Feldman sums in our DFT code (97 atoms): 597 s on 16 vCPUs (AMD EPYC)."]}